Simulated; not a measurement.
{"formula": "SrCu6Sb2", "space_group": "P4/mmm", "property": "electric field gradients and quadrupole couplings", "method": {"name": "r²SCAN", "program": "dft", "known_error": "In our tests on 74 crystals, 83 quadrupole couplings of various elements lay typically 10% from the measured ones, and within 25% four times in five, though small ones can be far off."}, "notes": ["The gradients are for atoms at rest. Vzz is the tensor's principal value of largest size. A coupling is the size of eQVzz/h, for the isotope's tabulated quadrupole moment Q (Stone, IAEA, INDC(NDS)-0833, 2021). A site's number counts its element's sites in the structure's order.", "Spin–orbit coupling is left out, which can move the gradients at and beside Sb. In our tests it moved some heavy elements' by next to nothing, and Bi's in Bi₂Se₃ by over half."], "caution": "Some of these results are doubtful; see the notes after them.", "structure": {"cell": {"a": 4.274, "c": 8.957}, "sites": [["Sr", "1a", 0, 0, 0], ["Cu", "1b", 0, 0, 0.5], ["Cu", "1d", 0.5, 0.5, 0.5], ["Cu", "4i", 0, 0.5, 0.3552], ["Sb", "2h", 0.5, 0.5, 0.1906]], "relaxed_in": "r²SCAN", "starting_structure": "a calculated one from the Alexandria database"}, "values": {"sites": {"Sr": {"Vzz_1e21_V_per_m2": 0.61, "asymmetry": 0.0, "isotope": "87Sr", "quadrupole_coupling_size_MHz": 4.48, "highest_NQR_line_MHz": 0.747}, "Cu1": {"Vzz_1e21_V_per_m2": 2.69, "asymmetry": 0.0, "Vzz_axis": "along c", "isotope": "63Cu", "quadrupole_coupling_size_MHz": 14.3, "highest_NQR_line_MHz": 7.16}, "Cu2": {"Vzz_1e21_V_per_m2": 1.01, "asymmetry": 0.0, "Vzz_axis": "along c (towards a neighbouring Sb)", "isotope": "63Cu", "quadrupole_coupling_size_MHz": 5.35, "highest_NQR_line_MHz": 2.67}, "Cu3": {"Vzz_1e21_V_per_m2": 2.32, "asymmetry": 0.45, "Vzz_axis": "at right angles to c", "isotope": "63Cu", "quadrupole_coupling_size_MHz": 12.4, "highest_NQR_line_MHz": 6.38}, "Sb": {"Vzz_1e21_V_per_m2": 15.9, "asymmetry": 0.0, "isotope": "121Sb", "quadrupole_coupling_size_MHz": 209, "highest_NQR_line_MHz": 62.7}}}, "ground_state": {"method": "r²SCAN", "program": "dft", "energy_above_hull_meV_per_atom": 75, "magnetic_order": "none"}, "notes_on_the_results": {"notes": ["By Löwdin's projections, Cu1's d orbitals hold 9.84 electrons, and dxy + dx²−y² − (dxz + dyz)/2 − dz² is −0.02, with z along the axis of Vzz; Cu2's d orbitals hold 9.77 electrons, and dxy + dx²−y² − (dxz + dyz)/2 − dz² is +0.03, with z along the axis of Vzz; Cu3's d orbitals hold 9.79 electrons, and dxy + dx²−y² − (dxz + dyz)/2 − dz² is −0.04, with z along the axis of Vzz. These counts move charge from anions to cations, so they compare only between sites with like neighbours, and to about 0.03 electron. A positive imbalance makes Vzz more positive, but uneven p orbitals, which aren't counted, often outweigh it.", "At Sr and Sb, a coarser mesh of k-points may change the gradient by up to a quarter, or by 0.04 × 10²¹ V/m² where it is small."]}, "run_times": {"this_property": ["r²SCAN single point with electric field gradients (9 atoms, 2,352 k-points): 15 s on 16 vCPUs (AMD EPYC).", "r²SCAN single point with electric field gradients (9 atoms, 1,152 k-points): 37 s on 4 vCPUs (Intel Xeon).", "r²SCAN single point (9 atoms, 512 k-points): 28 s on 4 vCPUs (Intel Xeon).", "Together these used 8.3 vCPU-minutes."]}}